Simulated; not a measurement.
{"property": "formation energy and charge levels of a defect in a 2D semiconductor or insulator", "host": "monolayer PtSe₂ (1T)", "formula": "PtSe2", "defect": "Nb on a site of Pt beside a vacancy on a site of Se", "symbol": "Nb_Pt–v_Se", "series": ["Atoms on a site of Pt, beside a vacancy on a site of Se, in monolayer PtSe₂, with what is put in changing", "Monolayers with Nb on the site of a cation beside a vacancy on the site of an anion, with the host changing"], "method": "Plane-wave PAW DFT in our DFT code, on a free-standing monolayer that repeats only in its plane, with no symmetry and no vibrations. r²SCAN+rVV10 made 65 rough relaxations in a cell of 36 sites at one k-point, from different sites, remade bonds, random moves and net spins, and from the lowest neutral shapes among 120 relaxations in a learned potential. The search had no starts from the learned potential PET-MAD. In 3,051 other cases its starts gave a neutral form over 0.1 eV (4% of a typical gap) below the other first starts' in 1.0%, and such a form of another defect in 2.4%. That test covered only neutral states. r²SCAN+rVV10 relaxed the lowest few at each charge in the main cell of 75 sites at Γ, and HSE06, which has no dispersion here, relaxed the lowest few of those, and each charge's shape at the next. r²SCAN+rVV10 also tried HSE06's lowest. rev-vdW-DF2 relaxed only r²SCAN+rVV10's lowest, or failing that HSE06's. Each of these three functionals has its own lattice, which is held. Forces were brought under 0.025 eV/Å. The charges from −2 to +2 were tried. The screened hybrid is a single point on HSE06's structure. It is r²SCAN with a share of exact exchange that follows the sheet's calculated screening, from 6% at short range to 100% at long range. Spin–orbit coupling is only in the values that name it, which are single points with any moment along the normal. Each listed charge's lowest state in the main cell was tested by our DFT code's search for lower electronic states. A charged cell is corrected to a lone defect by our own form of the dielectric-slab correction (after Komsa and others, Phys. Rev. X 4, 031044), with r²SCAN+rVV10's static polarisabilities and the far atoms' potentials.", "lab_check_and_known_error": "This kind missed its lab check for levels, sites and ionisation energies, and passed it for the type of doping. The levels were measured by tunnelling in Mo and W dichalcogenides on substrates, while these sheets are free, and are themselves uncertain by 0.1 to 0.35 eV. With spin–orbit shifts added, HSE06's one-electron levels missed 21 measured depths by 0.30 eV on average (14% of the gap, against a mark of 10%), mostly by being shallower, and ordered 87% of clearly different pairs rightly. Its charge transition levels missed 12 by 0.29 eV (15%), the screened hybrid's by 0.27 (14%), and both ordered only 55% rightly. HSE06 had the measured type of doping in 24 of 26 cases, and the site, shape or spin in 10 of 14, some of them measured on thicker crystals, and two hosts' ionisation energies missed by 3% on average. Before doubtful measurements were set aside those were 25 of 29, 10 of 15 and, for three hosts, 6%. No formation energy was checked against a measurement. In r²SCAN+rVV10, and mostly in Mo and W dichalcogenides, a cell about twice as large moved formation energies and levels by 0.02 eV on average (under 1% of the mean energy or gap), though a shallow carrier's can move by 0.2. In that functional VASP repeated 49 formation energies to 0.02 eV on average (0.7% of their mean size), and 99 levels to under 0.01 eV (0.3% of the gap). In 59 cases from across this kind, a search with three times the starts found an HSE06 state that was over 0.1 eV lower (4% of a typical gap) at 10 of 195 charges, by up to 0.85 eV, though at none in a Mo or W dichalcogenide.", "definitions": "A defect counts as named while its guests stay near their sites and no other atom leaves its own by most of a bond. Other defects of the same atoms, such as swaps, weren't searched in full. Charge transition levels are thermodynamic, between the lowest shapes and spins found at each charge, and include the weakly screened energy of charging a sheet in vacuum. Of the band gaps, only the screened hybrid's and G₀W₀'s have that energy too, so a level just beyond another method's edge (a negative depth) can be inside a free sheet's gap. The screened hybrid's depths can be a few tenths of an eV too large, as its gap is mostly wider than G₀W₀'s and lacks spin–orbit coupling. A substrate or a dielectric would narrow the gap, and make donors and acceptors shallower. A carrier spreads over the cell if its mean weight on the outer half of the atoms is over 60% of that on all. A charge that is only such a carrier isn't counted, and a method that doesn't hold a charge has no value for its levels. A defect that is positive at mid-gap acts as a donor, and one that is negative as an acceptor, while a neutral one may still be a deep trap. There two charges are given where a level lies within 0.1 eV, and a neutral defect's spread carrier counts as given up. The screening length is 2π times the in-plane polarisability. One-electron levels are Kohn–Sham eigenvalues above that method's valence band, aligned by the far atoms with no charge correction. They're among the ten bands on either side of the last filled one, less those that spread over the cell. Without spin or spin–orbit coupling each holds two electrons. HSE06's solid reservoirs have r²SCAN+rVV10's cells, which are scaled to its own minimum unless they hold layers, chains or molecules. In a limit that is rich in one of the host's elements, the monolayer sets the other's, and no further compound is considered. A method in which the monolayer is unstable against its elements has no such limits. Heights count from the bent sheet, and nearest atoms are in Å from the defect's middle, with z along the normal. Moments are Hirshfeld's. A small v is a vacancy.", "notes": ["HSE06 suits metals poorly, so its formation energies that rest on metallic Pt are less sure, though the levels don't rest on that. In HSE06, r²SCAN+rVV10 and rev-vdW-DF2 that metal has a cohesion of about 4.9, 6.1 and 5.9 eV an atom.", "Nb_Pt–v_Se(+1) has opposed moments in HSE06, which favours them, so it may be a broken-symmetry stand-in for the true spin state. Its largest moment is 0.3 μB there, and 0.2 in r²SCAN+rVV10.", "Nb_Pt–v_Se(0) has opposed moments in HSE06, which favours them, so it may be a broken-symmetry stand-in for the true spin state. Its largest moment is 0.8 μB there, and 0.7 in r²SCAN+rVV10.", "Nb_Pt–v_Se(-1) has another spin within 0.05 eV in HSE06, so its spin is undecided.", "Nb_Pt–v_Se(-1) has opposed moments in HSE06, which favours them, so it may be a broken-symmetry stand-in for the true spin state. Its largest moment is 0.8 μB there, and 0.8 in r²SCAN+rVV10.", "In HSE06 the level to the charge -2 lies well inside the conduction band, and isn't listed.", "In the screened hybrid the charge +2 is stable over less than 0.15 eV, which is within the method's error."], "host_values": {"lattice_constants_Å": {"HSE06": [3.692], "r²SCAN+rVV10": [3.684], "rev-vdW-DF2": [3.719]}, "bonds_in_HSE06_Å": {"Pt–Se": [2.5]}, "band_gap_eV": {"HSE06": 1.98, "screened hybrid": 2.47, "r²SCAN+rVV10": 1.57, "rev-vdW-DF2": 1.3, "r²SCAN+rVV10 with spin–orbit coupling": 1.4, "G₀W₀ from r²SCAN, on HSE06's structure": 2.35}, "valence_band_from_the_vacuum_eV": {"HSE06": -6.13, "screened hybrid": -6.44, "r²SCAN+rVV10": -5.95, "rev-vdW-DF2": -5.86, "r²SCAN+rVV10 with spin–orbit coupling": -5.75}, "static_screening_length_in_r²SCAN+rVV10_Å": 45.9, "formation_energy_eV_per_formula_unit": {"HSE06": -1.55, "r²SCAN+rVV10": -1.06, "rev-vdW-DF2": -0.88}}, "formation_energy_when_neutral_eV": {"caution": "Some of these results are doubtful; see the notes after them.", "from bcc Nb, fcc Pt and solid Se (P3_121)": {"HSE06": 1.14, "r²SCAN+rVV10": 1.06, "rev-vdW-DF2": 1.09}, "on the two limits": "They are lower bounds, since a guest's own compounds with the host's elements may form first, which can raise them by several eV.", "Pt-rich, with Nb from bcc Nb": {"HSE06": 0.37, "r²SCAN+rVV10": 0.52, "rev-vdW-DF2": 0.65}, "Se-rich, with Nb from bcc Nb": {"HSE06": -0.41, "r²SCAN+rVV10": -0.01, "rev-vdW-DF2": 0.21}, "notes_on_the_results": {"caution": ["The defect overlaps its images, so this value depends on the cell's size. In r²SCAN+rVV10 it moves by +0.20 eV from Γ to the zone's boundary."]}}, "energy_to_part_it_into_its_two_neutral_defects_eV": {"HSE06": 0.41, "r²SCAN+rVV10": 0.27, "rev-vdW-DF2": 0.23}, "charge_with_the_Fermi_level_at_mid_gap": {"HSE06": "0", "screened hybrid": "0", "r²SCAN+rVV10": "0", "rev-vdW-DF2": "+1 or 0"}, "charges_stable_within_the_gap": {"HSE06": [1, 0, -1], "screened hybrid": [2, 1, 0, -1]}, "charge_transition_levels": [{"transition": "(+2/+1)", "from_the_vacuum_eV": {"HSE06": -6.28, "screened hybrid": -6.3, "r²SCAN+rVV10": -6.29, "rev-vdW-DF2": -6.32, "r²SCAN+rVV10 with spin–orbit coupling": -6.28}, "above_the_valence_band_eV": {"HSE06": -0.15, "screened hybrid": 0.15, "r²SCAN+rVV10": -0.34, "rev-vdW-DF2": -0.46, "r²SCAN+rVV10 with spin–orbit coupling": -0.53}, "below_the_conduction_band_eV": {"HSE06": 2.13, "screened hybrid": 2.33, "r²SCAN+rVV10": 1.91, "rev-vdW-DF2": 1.76, "r²SCAN+rVV10 with spin–orbit coupling": 1.92}}, {"transition": "(+1/0)", "from_the_vacuum_eV": {"HSE06": -5.44, "screened hybrid": -5.4, "r²SCAN+rVV10": -5.31, "rev-vdW-DF2": -5.25, "r²SCAN+rVV10 with spin–orbit coupling": -5.31}, "above_the_valence_band_eV": {"HSE06": 0.69, "screened hybrid": 1.04, "r²SCAN+rVV10": 0.64, "rev-vdW-DF2": 0.61, "r²SCAN+rVV10 with spin–orbit coupling": 0.44}, "below_the_conduction_band_eV": {"HSE06": 1.29, "screened hybrid": 1.43, "r²SCAN+rVV10": 0.93, "rev-vdW-DF2": 0.7, "r²SCAN+rVV10 with spin–orbit coupling": 0.96}}, {"transition": "(0/-1)", "from_the_vacuum_eV": {"HSE06": -4.37, "screened hybrid": -4.37, "r²SCAN+rVV10": -4.4, "rev-vdW-DF2": -4.43, "r²SCAN+rVV10 with spin–orbit coupling": -4.38}, "above_the_valence_band_eV": {"HSE06": 1.77, "screened hybrid": 2.08, "r²SCAN+rVV10": 1.55, "rev-vdW-DF2": 1.43, "r²SCAN+rVV10 with spin–orbit coupling": 1.37}, "below_the_conduction_band_eV": {"HSE06": 0.21, "screened hybrid": 0.4, "r²SCAN+rVV10": 0.02, "rev-vdW-DF2": -0.13, "r²SCAN+rVV10 with spin–orbit coupling": 0.02}}], "agreement_of_the_methods": "HSE06, r²SCAN+rVV10 and rev-vdW-DF2 agree on the sign of the formation energy from the elements, and span 0.08 eV, or 7% of the largest. HSE06, screened hybrid, r²SCAN+rVV10 and rev-vdW-DF2 agree on its charge at mid-gap, though a level lies close to there. From the vacuum, the 4 functionals' (+2/+1) levels span 0.04 eV, or 2% of HSE06's gap. From the vacuum, the 4 functionals' (+1/0) levels span 0.19 eV, or 10% of HSE06's gap. From the vacuum, the 4 functionals' (0/-1) levels span 0.06 eV, or 3% of HSE06's gap.", "states": [{"charge": 2, "method": "HSE06", "net_spin_μB": 1, "structure": "One Nb lies 0.26 Å along the normal and 0.58 Å sideways from a site of Pt, with 5 Se at 2.41, 2.50, 2.53, 2.58 and 2.64 Å and 3 Pt at 3.14, 3.30 and 3.46 Å. A site of Se is empty, and around it Pt–Pt is 3.57 Å, against 3.69 Å in the perfect sheet. The two sites are 2.50 Å apart.", "largest_moments_μB": ["Se 0.22", "Pt 0.19", "Se 0.15", "Pt 0.13"], "Bader_charges_e": ["Nb +1.73"], "one_electron_levels_in_the_gap_eV": {"HSE06": ["0.40: up, filled, 65% on Se, 33% on Pt", "1.25: up, empty, 55% on Se, 40% on Pt", "1.59: up, empty, 44% on Se, 30% on Nb, 26% on Pt", "1.64: up, empty, 48% on Se, 27% on Nb, 24% on Pt", "1.82: up, empty, 57% on Se, 33% on Pt, 10% on Nb", "1.08: down, empty, 60% on Se, 36% on Pt", "1.54: down, empty, 42% on Se, 34% on Nb, 25% on Pt", "1.68: down, empty, 50% on Se, 29% on Pt, 21% on Nb", "1.77: down, empty, 56% on Se, 34% on Pt, 10% on Nb", "1.88: down, empty, 57% on Se, 38% on Pt, 5% on Nb"], "r²SCAN+rVV10 with spin–orbit coupling": ["0.16: filled", "0.47: empty", "0.76: empty", "0.91: empty", "0.98: empty", "1.05 (×2): empty", "1.13: empty", "1.19: empty", "1.24: empty", "1.34 (×2): empty", "1.38 (×2): empty"]}, "charge_correction_eV": 2.89, "nearest_atoms": ["Nb 0.09 -1.34 -0.31", "Se -1.80 0.23 -1.26", "Se -0.04 -3.26 -1.76", "Se -1.85 -1.86 1.31", "Pt -1.88 2.42 -0.04", "Se 1.75 -1.97 1.45", "Se 1.66 0.31 -1.41", "Pt 1.69 2.44 -0.08", "Pt 1.74 -4.01 -0.07", "Pt -1.89 -3.97 -0.09", "Se -0.11 3.51 -1.35", "Pt 3.50 -0.82 -0.03", "Se 3.48 1.33 1.27", "Se -3.69 1.34 1.30", "Pt -3.72 -0.79 0.01", "Se 1.73 4.49 1.26", "Se -1.91 4.49 1.28"]}, {"charge": 1, "method": "HSE06", "net_spin_μB": 0, "structure": "One Nb lies 0.26 Å along the normal and 0.56 Å sideways from a site of Pt, with 5 Se at 2.42, 2.50, 2.52, 2.59 and 2.62 Å and 3 Pt at 3.16, 3.32 and 3.45 Å. A site of Se is empty, and around it Pt–Pt is 3.58 Å, against 3.69 Å in the perfect sheet. The two sites are 2.50 Å apart.", "largest_moments_μB": ["Se 0.33", "Se -0.33", "Pt -0.30", "Pt 0.30"], "Bader_charges_e": ["Nb +1.73"], "one_electron_levels_in_the_gap_eV": {"HSE06": ["0.47: up, filled, 66% on Se, 33% on Pt", "1.55: up, empty, 43% on Se, 32% on Nb, 26% on Pt", "1.63: up, empty, 53% on Se, 29% on Pt, 17% on Nb", "1.77: up, empty, 53% on Se, 30% on Pt, 16% on Nb", "1.88: up, empty, 57% on Se, 38% on Pt", "0.49: down, filled, 65% on Se, 34% on Pt", "1.55: down, empty, 47% on Se, 27% on Pt, 26% on Nb", "1.64: down, empty, 47% on Se, 29% on Nb, 24% on Pt", "1.78: down, empty, 58% on Se, 35% on Pt, 7% on Nb", "1.84: down, empty, 54% on Se, 38% on Pt, 8% on Nb"], "r²SCAN+rVV10 with spin–orbit coupling": ["0.41: filled", "0.44: filled", "0.95 (×2): empty", "1.08 (×2): empty", "1.14 (×2): empty", "1.23 (×2): empty", "1.33 (×2): empty", "1.38 (×2): empty"]}, "charge_correction_eV": 0.73, "nearest_atoms": ["Nb 0.10 -1.33 -0.30", "Se -1.80 0.21 -1.25", "Se -0.04 -3.27 -1.74", "Se -1.86 -1.85 1.31", "Pt -1.88 2.40 -0.03", "Se 1.75 -1.96 1.46", "Se 1.66 0.31 -1.40", "Pt 1.70 2.42 -0.07", "Pt 1.74 -4.01 -0.06", "Pt -1.89 -3.98 -0.08", "Se -0.11 3.48 -1.32", "Pt 3.50 -0.82 -0.03", "Se 3.50 1.33 1.26", "Se -3.71 1.34 1.29", "Pt -3.73 -0.80 0.00", "Se 1.74 4.48 1.26", "Se -1.93 4.48 1.27"], "next_states_found": [{"higher_by_eV": {"HSE06": 0.11}, "net_spin_μB": 0, "structure": "One Nb lies 0.29 Å along the normal and 0.51 Å sideways from a site of Pt, with 5 Se at 2.42, 2.55 (×2) and 2.57 (×2) Å and 2 Pt at 3.24 Å. A site of Se is empty, and around it Pt–Pt is 3.51 Å, against 3.69 Å in the perfect sheet. The two sites are 2.50 Å apart."}, {"higher_by_eV": {"HSE06": 0.13}, "net_spin_μB": 2, "structure": "One Nb lies 0.26 Å along the normal and 0.57 Å sideways from a site of Pt, with 5 Se at 2.42, 2.50 (×2), 2.59 and 2.62 Å and 3 Pt at 3.15, 3.32 and 3.46 Å. A site of Se is empty, and around it Pt–Pt is 3.65 Å, against 3.69 Å in the perfect sheet. The two sites are 2.50 Å apart."}]}, {"charge": 0, "method": "HSE06", "net_spin_μB": 1, "structure": "One Nb lies 0.31 Å along the normal and 0.56 Å sideways from a site of Pt, with 5 Se at 2.43, 2.57 (×2) and 2.60 (×2) Å and 2 Pt at 3.22 Å. A site of Se is empty, and around it Pt–Pt is 3.63 Å, against 3.69 Å in the perfect sheet. The two sites are 2.50 Å apart.", "largest_moments_μB": ["Nb 0.81", "Se -0.34", "Se 0.34", "Pt -0.32", "Pt 0.32"], "Bader_charges_e": ["Nb +1.60"], "one_electron_levels_in_the_gap_eV": {"HSE06": ["0.50: up, filled, 62% on Se, 32% on Pt, 6% on Nb", "0.61: up, filled, 46% on Nb, 38% on Se, 15% on Pt", "1.73: up, empty, 57% on Se, 34% on Pt, 9% on Nb", "1.86: up, empty, 57% on Se, 37% on Pt, 6% on Nb", "0.51: down, filled, 65% on Se, 34% on Pt", "1.76: down, empty, 57% on Se, 37% on Pt, 5% on Nb", "1.88: down, empty, 58% on Se, 37% on Pt, 5% on Nb"], "r²SCAN+rVV10 with spin–orbit coupling": ["0.43: filled", "0.50: filled", "0.70: filled", "1.12: empty", "1.15: empty", "1.25 (×2): empty", "1.31 (×2): empty"]}, "nearest_atoms": ["Nb 0.00 -1.34 -0.37", "Se 0.00 -3.32 -1.78", "Se -1.82 0.27 -1.30", "Se 1.81 0.27 -1.31", "Pt -1.81 2.41 -0.04", "Pt 1.81 2.41 -0.04", "Se -1.86 -1.88 1.32", "Se 1.86 -1.89 1.32", "Pt 1.83 -3.98 -0.10", "Pt -1.83 -3.98 -0.10", "Se 0.00 3.46 -1.29", "Se -3.64 1.35 1.28", "Se 3.64 1.35 1.28", "Se -1.84 4.50 1.27", "Se 1.84 4.50 1.27", "Pt 3.68 -0.79 -0.01", "Pt -3.68 -0.79 -0.01"], "next_states_found": [{"higher_by_eV": {"HSE06": 0.19}, "net_spin_μB": 1, "structure": "One Nb lies 0.18 Å along the normal and 0.49 Å sideways from a site of Pt, with 5 Se at 2.49 (×2), 2.51, 2.67 and 2.71 Å and 2 Pt at 3.22 and 3.24 Å. A site of Se is empty, and around it Pt–Pt is 3.58 Å, against 3.69 Å in the perfect sheet. The two sites are 2.50 Å apart. Its moments are opposed (a broken-symmetry state), so this isn't a true gap between multiplets."}, {"higher_by_eV": {"HSE06": 0.36}, "net_spin_μB": 3, "structure": "One Nb lies 0.17 Å along the normal and 0.51 Å sideways from a site of Pt, with 5 Se at 2.47, 2.49, 2.53, 2.67 and 2.70 Å and 2 Pt at 3.20 and 3.26 Å. A site of Se is empty, and around it Pt–Pt is 3.66 Å, against 3.69 Å in the perfect sheet. The two sites are 2.50 Å apart."}]}, {"charge": -1, "method": "HSE06", "net_spin_μB": 0, "structure": "One Nb lies 0.30 Å along the normal and 0.54 Å sideways from a site of Pt, with 5 Se at 2.43, 2.57 (×3) and 2.60 Å and 2 Pt at 3.23 Å. A site of Se is empty, and around it Pt–Pt is 3.59 Å, against 3.69 Å in the perfect sheet. The two sites are 2.50 Å apart. Of the host's atoms, these have drawn apart: Pt–Se from 2.50 to 3.03 Å.", "largest_moments_μB": ["Nb 0.81", "Pt -0.36", "Se -0.35", "Pt -0.07", "Se -0.05"], "Bader_charges_e": ["Nb +1.61"], "one_electron_levels_in_the_gap_eV": {"HSE06": ["0.04: up, filled, 82% on Se, 18% on Pt", "0.62: up, filled, 49% on Nb, 36% on Se, 15% on Pt", "0.95: up, filled, 67% on Se, 31% on Pt", "1.74: up, empty, 57% on Se, 35% on Pt, 8% on Nb", "1.87: up, empty, 59% on Se, 36% on Pt, 5% on Nb", "0.49: down, filled, 67% on Se, 32% on Pt", "0.95: down, filled, 65% on Se, 34% on Pt", "1.84: down, empty, 58% on Se, 35% on Pt, 7% on Nb"], "r²SCAN+rVV10 with spin–orbit coupling": ["0.46: filled", "0.71: filled", "0.80: filled", "0.91: filled", "1.24 (×2): empty", "1.27 (×2): empty"]}, "charge_correction_eV": 0.73, "nearest_atoms": ["Nb 0.00 -1.34 -0.36", "Pt 1.76 2.35 -0.01", "Se 0.00 -3.32 -1.76", "Se 1.80 0.25 -1.30", "Se -1.83 0.25 -1.31", "Pt -1.83 2.39 -0.03", "Se -1.86 -1.87 1.33", "Se 1.87 -1.88 1.32", "Pt -1.83 -3.98 -0.08", "Pt 1.83 -3.98 -0.09", "Se -0.01 3.42 -1.28", "Se 1.86 4.46 1.22", "Se -1.84 4.48 1.26", "Se 3.65 1.36 1.22", "Se -3.66 1.34 1.28", "Pt 3.68 -0.79 -0.02", "Pt -3.69 -0.80 0.00"], "next_states_found": [{"higher_by_eV": {"HSE06": 0.02}, "net_spin_μB": 2, "structure": "One Nb lies 0.30 Å along the normal and 0.53 Å sideways from a site of Pt, with 5 Se at 2.43, 2.57 (×2) and 2.59 (×2) Å and 2 Pt at 3.24 Å. A site of Se is empty, and around it Pt–Pt is 3.60 Å, against 3.69 Å in the perfect sheet. The two sites are 2.50 Å apart."}, {"higher_by_eV": {"HSE06": 0.2}, "net_spin_μB": 4, "structure": "One Nb lies 0.34 Å along the normal and 0.60 Å sideways from a site of Pt, with 5 Se at 2.40, 2.58 (×2) and 2.62 (×2) Å and 2 Pt at 3.16 and 3.19 Å. A site of Se is empty, and around it Pt–Pt is 3.68 Å, against 3.69 Å in the perfect sheet. The two sites are 2.50 Å apart."}]}], "lowest_neutral_shapes_of_the_search": [{"method": "r²SCAN+rVV10, roughly, in the small cell", "above_the_lowest_eV": 0.0, "net_spin_μB": 1, "structure": "One Nb lies 0.28 Å along the normal and 0.54 Å sideways from a site of Pt, with 5 Se at 2.43, 2.58 (×2) and 2.61 (×2) Å and 2 Pt at 3.21 and 3.23 Å. A site of Se is empty, and around it Pt–Pt is 3.58 Å, against 3.68 Å in the perfect sheet. The two sites are 2.50 Å apart."}, {"method": "r²SCAN+rVV10, roughly, in the small cell", "above_the_lowest_eV": 0.1, "net_spin_μB": 1, "structure": "One Nb lies 0.20 Å along the normal and 0.52 Å sideways from a site of Pt, with 5 Se at 2.43, 2.51 (×2) and 2.66 (×2) Å and 3 Pt at 3.19, 3.37 and 3.44 Å. A site of Se is empty, and around it Pt–Pt is 3.57 Å, against 3.68 Å in the perfect sheet. The two sites are 2.50 Å apart."}, {"method": "r²SCAN+rVV10, roughly, in the small cell", "above_the_lowest_eV": 2.24, "net_spin_μB": 1, "structure": "One Pt lies 0.95 Å from the sheet's middle plane, with 3 Se at 2.33, 2.43 and 2.95 Å, 1 Nb at 2.63 Å and 1 Pt at 2.89 Å. One Nb lies 0.22 Å along the normal and 0.38 Å sideways from a site of Pt, with 5 Se at 2.52, 2.54, 2.57, 2.67 and 2.72 Å and 3 Pt at 2.63, 3.32 and 3.41 Å. A site of Se is empty. A site of Pt is empty, and around it Se–Se is 2.45, 3.42, 3.52, 3.68, 3.70, 3.89, 4.04 and 4.49 Å, against 3.40 and 3.68 Å in the perfect sheet. Of the host's atoms, these have drawn together: Se–Se from 3.40 to 2.45 Å. The sheet bends by 0.2 Å across the cell."}], "run_times": ["r²SCAN+rVV10 single point in our DFT code (36 atoms): 16 s on 4 vCPUs (AMD EPYC).", "r²SCAN+rVV10 rough relaxations of the search, up to eight in turn, in our DFT code, 17 runs (35 atoms): 119 to 2,097 s each on 4 vCPUs (AMD EPYC 9755).", "relaxations with a learned potential, and not DFT (35 atoms): 3 s on one shared H100.", "r²SCAN+rVV10 single point in our DFT code, 7 runs (74 to 75 atoms): 33 to 222 s each on 16 vCPUs (AMD EPYC, AMD EPYC 9755, Intel Xeon 6975P-C, Intel Xeon Platinum 8488C).", "r²SCAN+rVV10 relaxation in our DFT code, 15 runs (74 atoms): 128 to 775 s each on 16 vCPUs (AMD EPYC 9755, Intel Xeon 6975P-C).", "HSE06 single point in our DFT code (75 atoms): 15 s on one H200.", "HSE06 relaxation in our DFT code, 21 runs (74 atoms): 12 to 30 s each on one H100.", "HSE06 search for a lower electronic state in our DFT code, 6 runs (74 atoms): 28 to 33 s each on one H100.", "r²SCAN+rVV10 search for a lower electronic state in our DFT code, 5 runs (74 atoms): 384 to 617 s each on 16 vCPUs (AMD EPYC 9755).", "screened hybrid single point in our DFT code (75 atoms): 23 s on one H200.", "screened hybrid single point with a search for a lower electronic state in our DFT code, 5 runs (74 atoms): 83 to 95 s each on one H100.", "rev-vdW-DF2 single point in our DFT code (75 atoms): 21 s on 16 vCPUs (AMD EPYC).", "rev-vdW-DF2 relaxation with a search for a lower electronic state in our DFT code, 5 runs (74 atoms): 126 to 213 s each on 16 vCPUs (AMD EPYC 9755, Intel Xeon 6975P-C).", "r²SCAN+rVV10 spin–orbit single point in our DFT code (75 atoms): 12 s on one H100.", "r²SCAN+rVV10 spin–orbit single point with a search for a lower electronic state in our DFT code, 5 runs (74 atoms): 33 to 53 s each on one H100."]}